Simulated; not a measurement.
{"film": "amorphous In–Zn oxide (In:Zn = 1:5)", "defect": "an added H₂ molecule", "series": "H₂ molecules in amorphous In–Zn oxide (In:Zn = 1:5), from site to site", "method": "Plane-wave PAW DFT in our DFT code, at the one k-point (¼, ¼, ¼) and at the film's own fixed lattice. r²SCAN found the structures, with the middle of a smooth cutoff at 330 eV in the searches and then at 540 eV. HSE06, DD-PBE0 and HISS are single points at those structures, at 510 eV. DD-PBE0 has 1/ε∞ = 0.253 of exact exchange, by the film's calculated ε∞, and HISS is a double range-separated hybrid. An even number of electrons was relaxed without spin, and then tested for a lower magnetic state in r²SCAN, but in the hybrids only at saddles with a narrow gap. \"HSE06, relaxed\" is no single point, but has each structure converged again in HSE06. At each charge DFT relaxed starting structures about the site, and for a full shell that stayed there a learned potential proposed more. The lowest form at the site was taken, which needn't be the lowest in the cell. Where hops were searched, it then settled, step by step, into any lower minimum that it reaches with its electrons kept, either over less than 0.2 eV or, if that minimum is no hop away, by a way no higher than its lowest hop. Values are for the settled form unless they say otherwise. Only intact H₂ was searched, and a split pair may lie lower. Its turning is treated as a harmonic vibration, which is crude in a wide void. A formation energy has the Fermi level at the conduction edge, counts O from ½O₂ and H from ½H₂ at rest, and has Kumagai and Oba's correction for a charge's images. A level (q/q′) is the Fermi level at which those charges tie. Levels are counted from the same method's conduction edge in the perfect cell, with its atoms at rest, so a negative one is in the gap and a positive one in the band. That edge is at Γ, from a 2×2×2 mesh. Electrons that spread over more than a quarter of the atoms are the band's, and give no value. Atoms' shares and charges, lengths and harmonic wavenumbers are r²SCAN's. A free energy adds the ideal gas and three modes for each atom that comes or goes, and no other change in the film's vibrations or edges. To see whether the glass itself had relaxed, each full shell's form was undone, with any missing O put back in the best of up to 25 holes. A form one hop away wasn't, and may include such a gain. It's the end of one of the lowest few hops, and others may end lower. In, Ga and Zn count as bonded to O within 2.65, 2.35 and 2.5 Å, and to H within 2.45, 2.2 and 2.25. A bond to O is broken or made if it passes that by 0.15 Å on both sides. Coordinates are in Å from the O, the vacant site, the H or the middle of two H.", "film's_making": "The film is modelled by 6 cubic, periodic and stoichiometric cells of 150 atoms, with no surface and no hydrogen of their own. A learned potential cooled each from a melt, at 30 K/ps from 1,900 to 700 K, at no pressure. Most compositions were cooled more slowly, but those like this one then tend to crystallise. 2 more of this film's cells were dropped for beginning to crystallise. r²SCAN relaxed the cells to zero pressure, though a cube keeps a shear stress of about 1 GPa, and aged them: it put a vacancy (neutral, and +2) or a proton at each O, or a hydride beside each metal atom, relaxed, undid that and relaxed again, and kept any form that was over 0.04 eV lower with no O–O or metal–metal bond. A wider search can still find lower ones. A sputtered or ALD film isn't made so, and its structure may differ.", "known_errors": "At 34 sites r²SCAN's search was repeated with twice the effort and another seed. Of their 60 forms, 49 kept their energy within 0.05 eV. Seven came out lower, by up to 0.4 eV (about 30% of r²SCAN's gap), and four higher, by up to 0.75. Forms in five compositions were relaxed again in cells eight times as large, in r²SCAN at the lower cutoff and with no new search. Some bare vacancies then gave their electrons to the band, and fell by 0.4 to 1.5 eV (30% of r²SCAN's gap or more), so the small cell can hold forms that a film wouldn't. They were all three neutral ones whose filled level lay within 0.3 eV of the conduction edge, three of 13 from there to 0.7, and seven of nine at +1 within 0.6, but none of 13 deeper forms. With electrons kept at the defect, 39 levels moved by 0.05 eV (root mean square; 4% of that gap), and 81 formation energies by 0.06, but 20 others, in which more than five atoms move over 0.5 Å, by 0.18 (15%). At the same structures, 16 r²SCAN levels differed in VASP by 0.04 eV, and 40 formation energies by 0.07 (root mean squares; 3 and 5% of the gap). From each method's conduction edge, 29 levels lay on average 0.57 eV higher in r²SCAN than in the RPA with G₀W₀'s edge, and 0.40 higher in HSE06 (19 and 14% of G₀W₀'s gap). DD-PBE0's and HISS's differed from the RPA's by 2 and 5% of it (root mean squares), though their gaps are 17% wider.", "lab_check": "We found no measured energy of H₂ in such a film, so that is unchecked. In crystalline ZnO, r²SCAN's harmonic H–H stretch was 1.4% under the one that measured lines imply.", "cell": {"atoms": "In12 Zn60 O78", "side_Å": 12.24, "film's_density_g/cm³": 5.92}, "site": "cell 3, site 132, an O that was chosen beside its cell's widest void", "cell's_gap_eV": {"r²SCAN": 0.87, "HSE06": 1.99, "DD-PBE0": 2.71, "HISS": 2.87, "HSE06, relaxed": 2.01}, "charges": [{"charge": "0", "starting_structures": "33, of which 8 went to another place or bonding", "hydrogen_is": "H₂", "hydrogen": [{"nearest_O_Å": 2.12, "other_H_Å": 0.751, "Bader_charge_e": -0.02}, {"nearest_O_Å": 2.055, "other_H_Å": 0.751, "Bader_charge_e": 0.0}], "from_the_chosen_site_Å": 2.67, "film's_change": {"furthest_move": "Zn by 1.08 Å", "move_over_0.5_Å": "1 Zn and 2 O", "bonds_broken": "2 Zn–O", "bonds_made": "1 Zn–O"}, "atoms_within_3.5_Å_xyz": "H 0.19 -0.24 -0.22; H -0.19 0.24 0.22; O -1.46 1.78 0.71; O 2.06 -1.23 -0.27; Zn 2.29 0.26 1.13; Zn -2.34 -1.30 -0.10; In -1.88 1.48 -1.36; O -0.99 -2.49 0.69; O -2.05 -0.50 -1.84; Zn 1.00 -2.52 0.71; O 0.04 2.38 -1.54; O 1.03 0.36 2.66; Zn 1.93 1.85 -1.72; O 2.92 1.73 -0.01; In -1.11 1.60 2.79; O 0.13 -2.54 -2.32; In -0.23 3.47 0.38", "H's_wavenumbers_cm⁻¹": [4215, 686, 619, 539, 360, 310], "formation_energy_eV": {"r²SCAN": 0.48, "HSE06": 0.56, "DD-PBE0": 0.55, "HISS": 0.41, "HSE06, relaxed": 0.56}, "to_add_for_a_free_energy_eV": {"for its H, against 0.05 bar of H₂": {"100 °C": 0.62}}}], "notes": ["At charge 0, the film doesn't go back once the defect is undone, but in r²SCAN stays 0.12 eV over where it began."], "note_on_the_runs": "A run of rough relaxations has up to four, with the time of all and the steps of the longest.", "run_times": ["rough r²SCAN relaxations of a search, in our DFT code, 11 runs (150 to 152 atoms): 36 to 2,102 s each on 4 vCPUs (AMD EPYC, Intel Xeon).", "relaxations with a learned potential, and not DFT (152 atoms): 5 s on one shared H100.", "r²SCAN relaxation and single point, in our DFT code, 3 runs (150 to 152 atoms): 218 to 364 s each on 8 vCPUs (Intel Xeon).", "single points in HSE06, DD-PBE0, HISS, with the search for lower states, in our DFT code (152 atoms): 717 s on 16 vCPUs (Intel Xeon).", "HSE06 relaxation and single point, in our DFT code (152 atoms): 1,218 s on 16 vCPUs (Intel Xeon).", "r²SCAN force constants by finite differences, in our DFT code (152 atoms): 237 s on 8 vCPUs (AMD EPYC).", "the molecule H₂ in each method, in our DFT code (2 atoms): 64 s on one H200.", "single points in HSE06, DD-PBE0, HISS, with the search for lower states, in our DFT code (150 atoms): 37 s on one H100.", "HSE06 relaxation and single point, in our DFT code (150 atoms): 21 s on one H100.", "single points in r²SCAN, HSE06, DD-PBE0, HISS, with the search for lower states, in our DFT code (150 atoms): 119 s on one H100.", "single points in HSE06, with the search for lower states, in our DFT code (150 atoms): 34 s on one H100."]}